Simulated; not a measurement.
{"formula": "RbAgPo", "space_group": "P6_3/mmc", "property": "spin–orbit splittings at the band edges", "method": {"name": "r²SCAN with spin–orbit coupling", "program": "dft", "known_error": "In our tests on 11 semiconductors with no atom heavier than tellurium, r²SCAN's split-off energies were typically 5% under the measured ones (in Carrier and Wei, arXiv:cond-mat/0403409), while its gaps are usually too narrow, and its spin splittings have had only one test against measurement (Sakano et al., arXiv:1205.3005)."}, "notes": ["The bands, and so the gap, were made self-consistent with spin–orbit coupling, with no atom moved.", "The remaining notes are on the crystal's structure and ground state.", "Nearly all the compounds of Po from which the hull is built are copies of like elements' compounds, so a missing competing phase is likelier than usual.", "Without spin–orbit coupling, the gap in r²SCAN+rVV10 of a compound of Pb, Bi or Po can be far wider than the real one, as it is in PbTe and Bi₂Te₃.", "With spin–orbit coupling a gap in r²SCAN+rVV10 is usually too narrow, so it needn't be nearer the real one than the gap without."], "structure": {"cell": {"a": 4.934, "c": 10.132}, "sites": [["Rb", "2a", 0, 0, 0], ["Ag", "2c", "1/3", "2/3", 0.25], ["Po", "2d", "1/3", "2/3", 0.75]], "relaxed_in": "r²SCAN+rVV10", "starting_structure": "a guess, made by putting other elements into another crystal's structure, with its cell estimated from like compounds, by learned potentials and a fit to DFT's volumes"}, "values": {"r²SCAN_gap_without_the_coupling_eV": 0.14, "r²SCAN_gap_with_the_coupling_eV": 0.0}, "ground_state": {"method": "r²SCAN+rVV10", "program": "dft", "energy_above_hull_meV_per_atom": 2, "magnetic_order": "none"}, "notes_on_the_results": {"notes": ["With the coupling any gap is under 0.05 eV in this functional, so there are no band edges to tell of."]}, "run_times": {"this_property": ["r²SCAN single point, 2 runs (6 atoms): 6 s (75 k-points) and 6 s (256 k-points) on 4 vCPUs.", "r²SCAN single point with band energies, 2 runs (6 atoms, 147 k-points): 5 s (bands at 3 k-points) and 23 s (bands at 84 k-points) on 4 vCPUs.", "r²SCAN+SOC single point with band energies (6 atoms, 108 k-points, with a search for the band edges over many further k-points): 55 s on 16 vCPUs (AMD EPYC).", "Together these used 17 vCPU-minutes."]}}